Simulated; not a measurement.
{"formula": "Y2ZnO4", "space_group": "C2/m", "property": "relaxed structure and formation energy", "method": {"name": "r²SCAN", "program": "dft", "known_error": "On oxides and halides in our tests, it missed measured formation enthalpies by 0.07 eV per atom and volumes by 1% on average. Its competing phases and elements may have used any of our builds. Put on one zero, their energies agreed within 0.13 meV per atom in nine of ten, but about one magnetic run in fifty ended in another state."}, "notes": ["A learned potential took the relaxation's first steps, and DFT finished it. No distortion of lower symmetry was looked for, except any that an order of spins or orbitals brings, so the crystal may be unstable against one.", "The hull is built from a list of measured and predicted phases of these elements, in the same method. Most of those were relaxed by a learned potential and then loosely by DFT, which in a few left the potential's cell as it was.", "In our tests the cohesive energies of 22 transition metals missed by 0.4 eV per atom on average, and a compound carries its elements' errors in proportion.", "A label such as Y1 counts that element's sites, in the structure's order.", "The formation energy is relative to hcp Y (ferromagnetic in r²SCAN, unlike the real metal; the moments lower that metal by about 40 meV per Y atom), hcp Zn and O₂ molecules.", "Our list of phases has no other structure of this formula, so none was compared.", "The gap in r²SCAN is typically 20 to 30% too narrow, by our tests."], "values": {"formation_energy_eV_per_atom": -3.17, "energy_above_hull_meV_per_atom": 63, "cohesive_energy_eV_per_atom": 6.18, "band_gap_eV": 3.54, "gap_is_direct": true, "least_direct_gap_eV": 3.54, "density_g_per_cm3": 5.18, "volume_Å3_per_atom": 14.07, "magnetic_order": "none", "dimensions_of_bonding": 3, "is_polar": false, "nearest_neighbours_Å": {"Zn–O": 1.83, "Y–O": 2.22}, "neighbours": {"Y1 and Y2": "7 O at 2.22 to 2.57 Å", "Zn": "4 O (1 at 1.83, 1 at 1.85 and 2 at 2.28 Å, the nearest two 158° apart) [ZnO₄, with angles of 94, 100, 102 and 158°]", "O1": "4 Y (2 at 2.22, 1 at 2.23 and 1 at 2.24 Å)", "O2": "2 Zn at 2.28 Å and 4 Y (1 at 2.42, 2 at 2.48 and 1 at 2.57 Å)", "O3 and O4": "1 Zn at 1.83 to 1.85 Å and 3 Y at 2.23 to 2.40 Å"}, "shortest_distances_of_other_pairs_Å": {"Y–Zn": 3.17, "Y–Y": 3.54, "Zn–Zn": 3.54}, "lowest_mixture_of_other_formulas": [{"formula": "Y2O3", "space_group": "Ia-3", "share_of_atoms": 0.714, "formation_energy_eV_per_atom": -3.871, "structure_is_from": "the Materials Project"}, {"formula": "ZnO", "space_group": "P6_3mc", "share_of_atoms": 0.286, "formation_energy_eV_per_atom": -1.636, "structure_is_from": "the Materials Project"}], "energy_above_that_mixture_meV_per_atom": 63}, "structure": {"cell": {"a": 13.357, "b": 3.541, "c": 9.724, "beta": 121.08}, "sites": [["Y", "4i", 0.1132, 0, 0.4517], ["Y", "4i", 0.3433, 0, 0.1874], ["Zn", "4i", 0.349, 0, 0.7898], ["O", "4i", 0.0809, 0, 0.6544], ["O", "4i", 0.2548, 0, 0.3677], ["O", "4i", 0.298, 0, 0.9326], ["O", "4i", 0.4546, 0, 0.7211]], "relaxed_in": "r²SCAN", "before_relaxation": {"source": "a guess, made by putting other elements into another crystal's structure, and relaxing or resizing it with learned potentials", "space_group": "C2/m", "cell": {"a": 13.317, "b": 3.546, "c": 9.717, "beta": 121}, "sites": [["Y", "4i", 0.1134, 0, 0.452], ["Y", "4i", 0.3429, 0, 0.1876], ["Zn", "4i", 0.3493, 0, 0.7903], ["O", "4i", 0.0812, 0, 0.6549], ["O", "4i", 0.2545, 0, 0.3672], ["O", "4i", 0.2982, 0, 0.9323], ["O", "4i", 0.4541, 0, 0.7208]]}}, "notes_on_the_results": {"notes": ["Through its 7 O, Y1 shares edges with 9 Y and 3 Zn, and corners with 1 Y and 2 Zn. Through its 7 O, Y2 shares edges with 8 Y and 2 Zn, and corners with 1 Y and 2 Zn. Through its 4 O, Zn shares edges with 5 Y, and corners with 4 Y and 2 Zn (Zn–O–Zn 102°).", "The relaxed crystal is itself among the listed phases, one built by analogy with a form of Y₂HgO₄.", "No moments survive from a start with parallel spins.", "The band gap is direct, at Γ."]}, "run_times": {"relaxation_and_ground_state": ["The learned potential PET-MAD, first guess at the structure, which DFT may not use (14 atoms): 14 s on 4 vCPUs (AMD EPYC).", "r²SCAN single point (14 atoms, 54 k-points, spin-polarised): 17 s on 4 vCPUs (Intel Xeon).", "r²SCAN single point (14 atoms, 225 k-points): 7 s on 16 vCPUs (AMD EPYC).", "r²SCAN relaxation (14 atoms, 54 k-points, 5 steps): 9 s on 16 vCPUs (Intel Xeon).", "r²SCAN single point with band energies (14 atoms, 54 k-points, bands at 105 k-points): 6 s on 16 vCPUs (AMD EPYC).", "r²SCAN single point with band energies (14 atoms, 54 k-points, bands at 16 k-points): 11 s on 4 vCPUs (AMD EPYC).", "Together these used 8.7 vCPU-minutes."]}}